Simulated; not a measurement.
{"film": "hydrogenated amorphous silicon carbonitride (SiCN:H) with 21% H", "gas": "CH₄", "method": "Plane-wave PAW DFT in VASP 6.6.1, at Γ, in fixed periodic cells with one neutral molecule or atom of the gas. The learned potential PET-MAD-S 1.6, with D3, proposed the sites and paths, and chose the optimiser's steps. Any structure here was then relaxed on r²SCAN+rVV10's own forces, with a cutoff of 400 eV and VASP's standard PAW datasets for most non-metals. Those settings also gave the vibrations, and leave multiple bonds such as N₂'s about 1% too long. Energies are single points at those structures, with more accurate datasets and a cutoff of 600 eV, in r²SCAN+rVV10, rev-vdW-DF2, PBE0-D3(BJ) and r²SCAN. The last lacks long-range dispersion, and any of them may prefer another site or path than the first's. Spin is assumed to be absent. Energies have no zero-point or thermal term, unless they say so.", "cells": "The film is modelled by 5 periodic cells, with no surface, which were chosen from 12 for a low energy and a wide gap. Each was built from chosen groups, with no dangling bond, by Wooten, Winer and Weaire's bond switching on our own rough springs, at a chosen 2.35 g/cm³, so its chemistry is assumed, and a deposited film has more defects. The learned potential PET-MAD-S 1.6 then relaxed each, with or without a brief anneal, and kept whichever of 60 or more local disturbances lowered it, and r²SCAN+rVV10 relaxed it to zero stress. Relaxing them broke a few bonds in four of the five, so their gaps may be those of defects. This case tried 5 of them, with their atoms relaxed again in VASP.", "check_against_measurements": "This case has no verdict of its own. r²SCAN+rVV10's medians, with zero-point energy, were compared with measurements by marks that were set beforehand. For He, Ne, H₂, O₂, Ar and N₂ in plain, melt-quenched amorphous SiO₂ they're 0.07 eV from silica glass's heats of solution on average, and five bind too strongly. That passes the mark of 0.1 eV, but is 64% of their mean size, so it shows little more than that they're small. SiO₂ of ordinary density that was built by bond switching does the same.", "known_errors": "These are in r²SCAN+rVV10, with percentages of the values' mean size. A case's cells scatter by 0.12 eV (33%) on average, as a standard deviation, so a median of five is itself rough. In cells of 22 films, nearly all of light elements, eight k-points, relaxing at the final settings, or single points in a second code (our DFT code) each moved the value by at most 0.006 eV (under 2%) on average, as did eight copies of the cell with one molecule, in the learned potential. A harder search from another seed found a site more than 0.05 eV lower in 1 of 30 cells, by 0.38 eV (57% of that one).", "film_alone": {"atoms_in_a_cell": {"Si": 46, "N": 32, "C": 26, "H": 28}, "density_g_per_cm3": 2.45, "median_gap_at_Γ_eV": {"r²SCAN+rVV10": 1.91, "rev-vdW-DF2": 1.65, "PBE0-D3(BJ)": 3.42, "r²SCAN": 1.92}}, "definitions": "A cell's energy of solution is that of moving one molecule or atom from the vacuum to the lowest site found in that cell, and is negative where it binds. The gas has to stay whole, with no new covalent bond, though it may bind to a metal's ion, and H₂O, NH₃, HF and H₂ to any cation. The potential relaxed it from dozens of starts in each cell, and r²SCAN+rVV10 from the lowest few of those. A real film also has rare sites that cells so small lack, which could hold the first of a gas more tightly. The gas's vibrations are harmonic, with the film held. One whose force constant is negative or under 0.05 eV/Å² is listed as soft, and is raised to that wherever it's used. The film's strain energy is that of its atoms as they stand, with the gas taken away, minus the relaxed film's. Two of the film's atoms count as bonded up to 0.33 Å beyond their covalent radii's sum, but not a metal to a metal, Si or Ge, nor two cations that only share an edge. A bond is listed as broken or made only if their distance also changes by more than 0.5 Å.", "cells_with_a_value": 5, "doubts": ["Some of these results are doubtful; see the notes after them."], "free_gas_in_r²SCAN+rVV10": {"bonds_Å": [1.09, 1.09, 1.09, 1.09], "wavenumbers_per_cm": [1320, 1320, 1320, 1560, 1560, 3020, 3140, 3140, 3150]}, "median_energy_of_solution_eV": {"r²SCAN+rVV10": -0.33, "rev-vdW-DF2": -0.29, "PBE0-D3(BJ)": -0.38, "r²SCAN": -0.02}, "methods_with_dispersion_agree": {"on_the_sign": true, "spread_eV": 0.09, "as_a_percent_of_r²SCAN+rVV10's": 27}, "r²SCAN+rVV10's_median_with_the_gas's_zero-point_energy_eV": -0.28, "by_cell": {"cell 1": {"energy_above_the_free_gas_eV": {"r²SCAN+rVV10": 0.19, "rev-vdW-DF2": 0.3, "PBE0-D3(BJ)": 0.08, "r²SCAN": 0.53}, "r²SCAN+rVV10": {"zero-point_energy_above_the_free_gas's_eV": 0.11, "gas's_wavenumbers_per_cm": [190, 220, 250, 280, 410, 420, 1300, 1330, 1350, 1540, 1560, 3030, 3160, 3160, 3190], "gas's_bonds_Å": [1.085, 1.087, 1.089, 1.089], "nearest_contacts_Å": "H···H 1.79, H···H 1.83, H···H 2.01, H···H 2.01, H···H 2.08, H···H 2.08", "gas's_Bader_charge": -0.02, "from_its_centre_to_the_untouched_film's_nearest_atom_Å": 2.16, "film's_largest_move_Å": "H 0.25", "film's_strain_energy_eV": 0.08, "film's_bonds_changed": "none", "gas's_atoms_from_its_centre_Å": "C 0.00 0.00 0.00; H -1.00 0.44 -0.05; H 0.03 -0.90 -0.61; H 0.27 -0.28 1.02; H 0.71 0.74 -0.36", "film's_atoms_within_4_Å_of_that_centre": "H -1.31 0.10 1.76; H 2.15 -0.13 -1.09; H 1.08 1.89 1.38; H -1.82 -1.24 -1.55; H -2.56 -0.92 0.19; H 2.02 -0.71 1.90; N 0.28 2.43 1.70; H -2.65 0.40 -1.31; H 2.36 1.75 -0.90; N -2.00 -0.17 2.44; C 2.88 -0.92 -1.25; N -1.47 -1.95 -2.20; N -1.14 -3.04 0.85; Si 0.37 2.25 -2.48; C -0.76 0.83 -3.22; N -0.48 3.28 -1.15; C 1.35 -3.18 -0.73; Si 2.77 -2.21 0.06; C 2.65 -1.59 1.76; Si -0.53 3.49 0.58; C 2.17 2.24 -1.86; Si -2.75 -2.33 0.49; Si -0.46 -1.11 -3.46; Si 2.03 -2.21 -2.22; Si -2.59 1.07 -2.64; H 3.00 1.84 1.80"}}, "cell 2": {"energy_above_the_free_gas_eV": {"r²SCAN+rVV10": -0.12, "rev-vdW-DF2": -0.07, "PBE0-D3(BJ)": -0.2, "r²SCAN": 0.2}, "r²SCAN+rVV10": {"zero-point_energy_above_the_free_gas's_eV": 0.07, "gas's_wavenumbers_per_cm": [120, 140, 180, 240, 330, 350, 1290, 1310, 1330, 1520, 1540, 2990, 3110, 3120, 3150], "gas's_bonds_Å": [1.09, 1.092, 1.093, 1.093], "nearest_contacts_Å": "H···H 1.98, H···H 2.23, H···H 2.26, H···H 2.32, H···H 2.79, H···N 2.81", "gas's_Bader_charge": -0.01, "from_its_centre_to_the_untouched_film's_nearest_atom_Å": 2.3, "film's_largest_move_Å": "H 0.16", "film's_strain_energy_eV": 0.04, "film's_bonds_changed": "none", "gas's_atoms_from_its_centre_Å": "C 0.00 0.00 0.00; H -1.07 -0.09 0.18; H 0.41 0.83 0.58; H 0.16 0.18 -1.06; H 0.50 -0.93 0.30", "film's_atoms_within_4_Å_of_that_centre": "H 2.10 -0.22 -1.11; H -1.21 2.22 -0.07; H -0.28 -2.17 -1.51; H -2.23 0.80 1.91; C 3.12 -0.55 -0.90; H -2.28 0.24 -2.41; C -1.62 0.80 2.83; N -1.79 -2.11 2.00; Si -1.06 -0.99 3.17; H 1.12 3.27 -0.63; Si 0.07 -3.53 -1.04; N 3.02 1.36 1.79; Si -0.97 3.65 0.22; Si 3.70 -0.01 0.81; N 0.53 -1.37 3.58"}}, "cell 3": {"energy_above_the_free_gas_eV": {"r²SCAN+rVV10": -0.41, "rev-vdW-DF2": -0.39, "PBE0-D3(BJ)": -0.42, "r²SCAN": -0.1}, "r²SCAN+rVV10": {"zero-point_energy_above_the_free_gas's_eV": 0.05, "gas's_wavenumbers_per_cm": ["soft", 100, 130, 170, 200, 270, 1300, 1310, 1330, 1540, 1550, 2980, 3100, 3120, 3130], "gas's_bonds_Å": [1.092, 1.092, 1.093, 1.095], "nearest_contacts_Å": "H···H 2.21, H···H 2.25, H···H 2.26, H···H 2.31, H···H 2.52, H···N 2.63", "gas's_Bader_charge": -0.01, "from_its_centre_to_the_untouched_film's_nearest_atom_Å": 2.46, "film's_largest_move_Å": "H 0.05", "film's_strain_energy_eV": 0.01, "film's_bonds_changed": "none", "gas's_atoms_from_its_centre_Å": "C 0.00 0.00 0.00; H -0.95 -0.15 0.53; H 0.78 -0.63 0.44; H 0.30 1.04 0.09; H -0.12 -0.26 -1.06", "film's_atoms_within_4_Å_of_that_centre": "H -0.58 -2.37 0.49; H 0.29 -1.28 2.53; H -0.22 2.39 -1.65; H -2.19 1.77 -0.90; H 2.99 -0.12 0.02; H -2.13 -1.20 -2.25; H -3.16 -0.22 -1.19; H -1.59 2.25 2.00; N -0.45 -3.33 0.80; H 2.04 -2.60 -1.37; N -0.33 -1.82 3.13; N -0.06 3.58 0.66; N 0.83 1.98 3.04; C -2.95 -0.47 -2.23; C -2.84 2.44 -0.33; Si -0.35 2.99 2.27; H 1.38 2.69 -2.33; C 0.34 3.03 -2.33; H -2.89 -2.31 1.19; N 2.21 -2.85 1.46; H 2.98 -2.48 0.90; H -2.61 0.42 2.98"}}, "cell 4": {"energy_above_the_free_gas_eV": {"r²SCAN+rVV10": -0.39, "rev-vdW-DF2": -0.37, "PBE0-D3(BJ)": -0.43, "r²SCAN": -0.07}, "r²SCAN+rVV10": {"zero-point_energy_above_the_free_gas's_eV": 0.05, "gas's_wavenumbers_per_cm": [70, 90, 160, 190, 240, 310, 1310, 1320, 1320, 1540, 1550, 2970, 3090, 3100, 3130], "gas's_bonds_Å": [1.09, 1.094, 1.095, 1.097], "nearest_contacts_Å": "H···H 2.01, H···H 2.03, H···H 2.26, H···H 2.29, H···H 2.40, H···H 2.54", "gas's_Bader_charge": -0.01, "from_its_centre_to_the_untouched_film's_nearest_atom_Å": 2.19, "film's_largest_move_Å": "H 0.06", "film's_strain_energy_eV": 0.01, "film's_bonds_changed": "none", "gas's_atoms_from_its_centre_Å": "C 0.00 0.00 0.00; H -0.56 0.93 -0.09; H -0.01 -0.35 1.04; H 1.03 0.19 -0.32; H -0.47 -0.75 -0.64", "film's_atoms_within_4_Å_of_that_centre": "H 1.41 -1.70 0.33; H -0.70 1.47 2.23; H -2.68 0.52 0.58; H -0.26 0.31 -2.99; H -1.03 2.87 -0.39; H 1.71 -0.96 -2.49; H 2.58 1.83 0.51; N 1.99 -2.51 0.13; H -0.61 -3.22 0.57; H 2.20 -0.85 2.44; H 1.92 2.92 -0.71; C -3.38 1.33 0.34; N -1.25 1.56 3.08; H 0.52 -3.36 -1.43; N -2.71 0.71 -2.64; H -0.12 2.88 -2.57; H 3.20 0.56 2.14; H -2.90 -2.60 0.18; C 2.67 2.84 0.09; N -0.10 -1.80 3.51; N 2.53 -1.54 -2.62"}}, "cell 5": {"energy_above_the_free_gas_eV": {"r²SCAN+rVV10": -0.33, "rev-vdW-DF2": -0.29, "PBE0-D3(BJ)": -0.38, "r²SCAN": -0.02}, "r²SCAN+rVV10": {"zero-point_energy_above_the_free_gas's_eV": 0.05, "gas's_wavenumbers_per_cm": [90, 110, 150, 170, 230, 260, 1290, 1300, 1320, 1520, 1530, 2980, 3080, 3120, 3130], "gas's_bonds_Å": [1.092, 1.092, 1.094, 1.095], "nearest_contacts_Å": "H···H 2.13, H···H 2.15, H···H 2.32, H···H 2.59, H···Si 2.60, H···H 2.65", "gas's_Bader_charge": -0.02, "from_its_centre_to_the_untouched_film's_nearest_atom_Å": 1.74, "film's_largest_move_Å": "H 3.23", "film's_strain_energy_eV": 0.01, "film's_bonds_changed": {"broken": {"Si–H": 1, "Si–C": 1}, "made": {"Si–H": 1}}, "gas's_atoms_from_its_centre_Å": "C 0.00 0.00 0.00; H 1.04 0.33 0.05; H -0.63 0.68 0.58; H -0.08 -1.02 0.39; H -0.34 0.03 -1.04", "film's_atoms_within_4_Å_of_that_centre": "H 0.70 0.77 2.24; H 1.21 -0.98 -2.44; H -1.07 -2.92 0.54; H 2.46 -1.85 0.83; N -0.33 3.21 -0.89; Si -1.58 -1.70 -2.52; H 0.21 -2.11 2.79; C 1.35 0.87 3.12; N 1.98 -0.48 -2.89; Si -0.88 2.50 -2.34; H 1.05 -3.35 0.50; N -0.15 -2.58 -2.47; N 0.45 1.74 -3.13; H -2.65 -1.08 2.22; N -2.40 1.53 -2.26; Si 2.07 1.22 -2.81; Si 1.34 3.42 -0.54; H 2.38 0.86 2.75; C 2.71 2.33 -1.45; Si -2.55 -2.88 0.45; C -2.87 -2.26 -1.36"}}}, "notes_on_the_results": {"doubts": ["The gas broke up or bonded to the film in 64 of the learned potential's 1084 relaxations to a site. Those runs are left out. Many starts force it into tight places, so that share isn't a likelihood. Such a reaction could hold it more tightly, or carry it through in another form.", "At cell 5's lowest site, the film has settled 0.32 eV below its first form, even with the gas taken out, so that energy counts from the settled film."]}, "run_times": ["r²SCAN+rVV10 relaxation and vibrations of the free gas, in VASP (5 atoms): 632 s on 16 vCPUs (Intel Xeon).", "single points in r²SCAN+rVV10, then rev-vdW-DF2, then r²SCAN, then PBE0-D3(BJ), in VASP, 17 runs (5 to 137 atoms): 166 to 1,647 s each on 16 vCPUs (AMD EPYC, Intel Xeon).", "r²SCAN+rVV10 relaxation of the film alone, in VASP, 12 runs (132 atoms): 229 to 485 s each on 16 vCPUs (AMD EPYC, Intel Xeon).", "the search for sites and paths with the learned potential PET-MAD-S 1.6, 5 runs (137 atoms): 3,372 to 8,991 s each on 16 vCPUs (AMD EPYC, Intel Xeon).", "r²SCAN+rVV10 relaxation of the gas at a site, in VASP, 12 runs (137 atoms): 161 to 569 s each on 16 vCPUs (AMD EPYC, Intel Xeon).", "r²SCAN+rVV10 search for the saddle at a top, in VASP, 17 runs (137 atoms): 280 to 1,377 s each on 16 vCPUs (AMD EPYC, Intel Xeon).", "r²SCAN+rVV10 relaxations from both sides of the highest top, in VASP, 5 runs (137 atoms): 911 to 2,471 s each on 16 vCPUs (AMD EPYC, Intel Xeon).", "single points in r²SCAN+rVV10, in VASP, 10 runs (132 atoms): 185 to 332 s each on 16 vCPUs (AMD EPYC, Intel Xeon).", "r²SCAN+rVV10 vibrations of the gas in the held film, in VASP, 10 runs (137 atoms): 842 to 2,526 s each on 16 vCPUs (AMD EPYC, Intel Xeon)."]}